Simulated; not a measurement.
{"material": "CoAl on AlGaAs₂(001)", "family": "semiconductors under one contact", "design": {"semiconductor": "AlGaAs2", "face": "(001)", "contact": "CoAl"}, "name": "CoAl on AlGaAs₂(001)", "semiconductor": "AlGaAs2", "semiconductor_face": "(001)", "contact": "CoAl", "contact_structure": "CsCl type", "contact_space_group": "Pm-3m", "spin": "none, so any magnetic order is left out", "terminating_element": null, "segregated_element": null, "method": "Periodic cells of alternating semiconductor and contact, each with two interfaces and its own orientation of the contact, which takes the strain. The learned potential PET-MAD chose each cell's endings and arrangement. Our DFT code then relaxed all but the semiconductor's middle in r²SCAN (PAW, 480 eV). A barrier joins r²SCAN's Fermi level to the bulk's HSE06 band edges through the electrostatic potential in that middle, with spin–orbit coupling in the valence edge. It and the interface energy are means of the cell's two interfaces. The interface energy is against the bulk semiconductor and the strained contact, whose strain energy is the learned potential's, at the chemical potentials given, and against the pure element for any added atoms. A relaxation has settled once its forces are under 0.12 eV/Å and the next step promises under 0.03 eV, or once they are under 0.35 eV/Å and two steps have gained under 0.03 eV.", "check_against_measurements": {"summary": "The calculated electron barriers were compared with 84 published values, for cleanly laid metals and a few silicides on 16 semiconductors, and their difference between two semiconductors under one contact was 0.42 eV off (root mean square), or 0.38 eV without two partly finished cases. Diamond, SiC, GaN and ZnO were then set aside, as their barriers had been 0.6 to 1.2 eV off in separate checks of changing the contact, and on the other eleven it was 0.30 eV off, against 0.58 eV for predicting none, with barriers that were 0.16 eV too low on average, and nearly 0.4 eV on ZnS, ZnTe and CdTe. The difference between two contacts on one III–V crystal was worse than predicting none, and so was that between two nitrides or other such compounds on Si or Ge. On Ge, counting a later comparison, six of the seven contacts that were calculated under 0.35 eV measure 0.49 to 0.60. The ordered alloys, InAs, GaSb, AlSb, AlP, BP, BAs, BeTe, CdSe, the polar faces of CdS, compound contacts on any of these but Si and Ge, hole barriers, interface energies and the effect of changing the face are unchecked.", "properties": {"electron barrier": {"bar": "missed, with an error in a change of 0.42 eV, against a bar of 0.40 and 1.50 for predicting no change, once two partly finished cases are counted", "least_change_taken_as_resolved": "0.45 eV"}}, "failed": {"a barrier's change between two contacts on one III–V crystal": "an error in a change of 0.22 eV, against a bar of 0.40 and 0.17 for predicting no change", "a barrier's change between two nitrides or other such compounds on Si or Ge": "an error in a change of 0.36 eV, against a bar of 0.40 and 0.26 for predicting no change"}}, "notes": ["arsenic's chemical potential is against its layers as r²SCAN relaxed them, which lie much further apart than in grey arsenic", "every interface is clean and at 0 K; the search lets the outer 3 to 4 Å of each crystal mix, which for a reactive metal can take up most or all of the contact, as that may be only 11 Å thick", "the search is short and can miss the lowest arrangement, and the barriers have no image lowering or band bending", "the k-mesh is shifted to leave out the zone's centre, so states at a band's very edge aren't sampled; a negative barrier means that the Fermi level lies in the band, and its size is rough", "VASP supplied the band edges' small steps from the k-mesh to the true extrema, and the spin–orbit shift", "AlGaAs₂ is an ordered crystal, which stands for the alloy with equal parts", "a parent compound's calculated gap is 0.2 to 0.4 eV too narrow, so this crystal's is probably narrower than the real alloy's"], "electron_barrier_eV": 1.01, "hole_barrier_eV": 0.73, "hse06_band_gap_eV": 1.74, "interface_energy_J_per_m2": 1.12, "values_are": "means over the cells", "cells_without_a_result": 0, "barrier_standard_error_eV": 0.1, "barrier_standard_error_is": "from the difference between a cell's two interfaces", "chemical_potentials_against_the_elements_eV": {"Al": -0.54, "Ga": -0.8, "As": -0.4, "Co": -0.54}, "cells": [{"contact_face": "(100)", "contact_strains_percent": [0.5, 0.5], "area_angstrom2": 80.6, "formula": "Al70As47Co40Ga20", "electron_barrier_eV": 1.0, "hole_barrier_eV": 0.74, "interface_energy_J_per_m2": 1.14, "rough_electron_barriers_at_the_semiconductors_upper_and_lower_faces_from_the_field_in_its_middle_eV": [0.93, 1.07], "k_mesh": [4, 4, 1], "largest_force_eV_per_angstrom": 0.035, "relaxation_settled": true, "thickest_mixed_layer_angstrom": 0.0, "contact_atoms": 90, "contact_atoms_over_3.6_angstrom_from_the_semiconductors": 70, "structure_from_the_learned_potential": {"lattice_angstrom": [[4.015, 8.029, 0.0], [-8.029, 4.015, 0.0], [-3.278, 3.164, 38.739]], "species": ["Al", "Al", "Al", "Al", "Al", "Al", "Al", "Al", "Al", "Al", "Co", "Co", "Co", "Co", "Co", "Co", "Co", "Co", "Co", "Co", "Al", "Al", "Al", "Al", "Al", "Al", "Al", "Al", "Al", "Al", "As", "As", "As", "As", "As", "As", "Al", "Al", "Al", "Al", "Al", "As", "As", "As", "As", "As", "Ga", "Ga", "Ga", "Ga", "Ga", "As", "As", "As", "As", "As", "Al", "Al", "Al", "Al", "Al", "As", "As", "As", "As", "As", "Ga", "Ga", "Ga", "Ga", "Ga", "As", "As", "As", "As", "As", "Al", "Al", "Al", "Al", "Al", "As", "As", "As", "As", "As", "Ga", "Ga", "Ga", "Ga", "Ga", "As", "As", "As", "As", "As", "Al", "Al", "Al", "Al", "Al", "As", "As", "As", "As", "As", "Ga", "Ga", "Ga", "Ga", "Ga", "As", "As", "As", "As", "As", "As", "Al", "Al", "Al", "Al", "Al", "Al", "Al", "Al", "Al", "Al", "Co", "Co", "Co", "Co", "Co", "Co", "Co", "Co", "Co", "Co", "Al", "Al", "Al", "Al", "Al", "Al", "Al", "Al", "Al", "Al", "Co", "Co", "Co", "Co", "Co", "Co", "Co", "Co", "Co", "Co", "Al", "Al", "Al", "Al", "Al", "Al", "Al", "Al", "Al", "Al", "Co", "Co", "Co", "Co", "Co", "Co", "Co", "Co", "Co", "Co"], "cartesian_positions_angstrom": [[1.503, 6.222, -16.552], [-3.717, 9.834, -16.552], [-0.896, 9.438, -16.546], [-1.316, 6.608, -16.535], [-4.126, 7.014, -16.523], [1.085, 3.402, -16.511], [1.918, 9.043, -16.51], [-7.318, 4.622, -16.499], [-4.516, 4.214, -16.481], [-1.716, 3.808, -16.471], [-2.509, 8.228, -15.182], [0.307, 7.822, -15.158], [-5.339, 8.639, -15.152], [-2.114, 11.004, -15.099], [3.132, 7.41, -15.09], [-0.109, 5.034, -15.056], [-5.716, 5.836, -15.044], [-0.499, 2.195, -14.989], [-3.326, 2.591, -14.99], [-2.927, 5.435, -14.992], [1.518, 6.246, -13.758], [-0.937, 9.363, -13.732], [-1.294, 6.696, -13.706], [-3.728, 9.801, -13.695], [1.141, 3.444, -13.68], [1.904, 8.957, -13.672], [-4.093, 7.12, -13.65], [-7.301, 4.564, -13.626], [-1.725, 3.828, -13.627], [-4.579, 4.204, -13.602], [-3.977, 8.604, -11.548], [-6.006, 4.096, -11.477], [-0.994, 7.975, -11.418], [1.54, 7.976, -11.336], [1.044, 3.93, -11.248], [-1.482, 3.926, -11.17], [-2.14, 9.991, -10.171], [2.073, 5.883, -10.037], [-6.126, 5.989, -9.939], [-1.818, 6.031, -9.898], [-2.029, 1.929, -9.816], [-3.987, 6.083, -8.657], [-0.115, 10.073, -8.584], [-4.006, 10.081, -8.519], [0.114, 6.029, -8.438], [-0.018, 1.91, -8.417], [-4.019, 4.059, -7.171], [-4.0, 8.039, -7.143], [-0.008, 8.077, -7.102], [0.004, 3.997, -7.063], [-4.019, 11.997, -6.997], [-5.985, 4.017, -5.662], [2.034, 4.005, -5.676], [1.979, 8.033, -5.642], [-2.031, 4.017, -5.687], [-2.015, 8.031, -5.679], [-2.007, 10.037, -4.256], [-6.022, 6.022, -4.256], [2.007, 6.022, -4.256], [-2.007, 2.007, -4.256], [-2.007, 6.022, -4.256], [0.0, 10.037, -2.844], [-4.015, 6.022, -2.844], [-4.015, 10.037, -2.844], [0.0, 2.007, -2.844], [0.0, 6.022, -2.844], [-4.015, 4.015, -1.422], [-4.015, 8.029, -1.422], [0.0, 0.0, -1.422], [0.0, 4.015, -1.422], [0.0, 8.029, -1.422], [-6.022, 4.015, 0.0], [2.007, 4.015, 0.0], [2.007, 8.029, 0.0], [-2.007, 4.015, 0.0], [-2.007, 8.029, 0.0], [-2.007, 10.037, 1.411], [-6.022, 6.022, 1.411], [2.007, 6.022, 1.411], [-2.007, 2.007, 1.411], [-2.007, 6.022, 1.411], [0.0, 10.037, 2.822], [-4.015, 6.022, 2.822], [-4.015, 10.037, 2.822], [0.0, 2.007, 2.822], [0.0, 6.022, 2.822], [-4.015, 4.015, 4.245], [-4.015, 8.029, 4.245], [0.0, 0.0, 4.245], [0.0, 4.015, 4.245], [0.0, 8.029, 4.245], [-6.027, 4.004, 5.672], [2.016, 4.042, 5.68], [2.001, 7.997, 5.688], [-2.006, 4.01, 5.666], [-2.003, 8.026, 5.673], [-5.978, 6.032, 7.042], [-2.066, 1.994, 7.054], [-1.926, 6.015, 7.074], [-2.074, 10.028, 7.09], [2.012, 6.015, 7.157], [-0.005, 2.031, 8.37], [-3.938, 6.038, 8.433], [-0.076, 10.046, 8.472], [0.022, 6.001, 8.612], [-4.029, 10.014, 8.625], [0.026, 0.114, 9.86], [-3.954, 4.053, 9.863], [-0.068, 3.91, 9.966], [-0.077, 8.089, 9.96], [-3.97, 7.93, 10.019], [-5.969, 4.541, 11.243], [-2.071, 3.513, 11.284], [-6.022, 7.081, 11.332], [2.015, 8.366, 11.344], [-2.002, 8.011, 11.504], [2.004, 5.944, 11.741], [-2.157, 6.605, 13.637], [-2.523, 3.787, 13.655], [-1.801, 9.35, 13.653], [-5.446, 4.168, 13.675], [1.099, 8.95, 13.723], [-5.04, 7.02, 13.739], [-4.635, 9.812, 13.761], [0.285, 3.349, 13.778], [0.667, 6.147, 13.77], [-0.208, 0.553, 13.803], [-4.179, 2.559, 15.018], [-3.787, 5.379, 15.03], [-2.993, 10.982, 15.097], [-0.957, 4.974, 15.103], [-0.55, 7.775, 15.109], [-3.403, 8.185, 15.118], [-1.363, 2.166, 15.142], [-6.6, 5.764, 15.166], [1.834, 4.547, 15.237], [2.242, 7.393, 15.245], [-2.59, 3.773, 16.531], [-2.18, 6.576, 16.534], [-1.77, 9.384, 16.534], [-5.375, 4.156, 16.537], [1.023, 9.002, 16.571], [-4.975, 6.96, 16.58], [-4.579, 9.781, 16.594], [0.626, 6.176, 16.595], [0.224, 3.363, 16.599], [-0.162, 0.552, 16.6], [2.239, 7.379, 18.011], [1.838, 4.561, 18.018], [-6.585, 5.767, 17.998], [-2.967, 10.987, 17.979], [-0.578, 7.781, 17.982], [-0.983, 4.971, 17.984], [-1.38, 2.168, 17.99], [-3.376, 8.174, 17.988], [-3.779, 5.366, 17.973], [-4.184, 2.566, 17.966], [-0.167, 0.555, 19.395], [-4.583, 9.783, 19.397], [-4.984, 6.972, 19.404], [-5.385, 4.169, 19.391], [1.032, 8.986, 19.388], [0.629, 6.17, 19.398], [0.231, 3.362, 19.405], [-1.774, 9.384, 19.384], [-2.18, 6.572, 19.391], [-2.58, 3.768, 19.391], [2.238, 7.373, 20.782], [1.834, 4.556, 20.822], [-6.585, 5.777, 20.819], [-2.971, 10.992, 20.784], [-0.578, 7.776, 20.782], [-0.975, 4.966, 20.807], [-1.37, 2.166, 20.795], [-3.387, 8.172, 20.806], [-3.782, 5.37, 20.816], [-4.178, 2.568, 20.792]]}, "structure_relaxed_in_r2scan": {"lattice_angstrom": [[4.015, 8.029, 0.0], [-8.029, 4.015, 0.0], [-3.274, 3.166, 38.717]], "species": ["Al", "Al", "Al", "Al", "Al", "Al", "Al", "Al", "Al", "Al", "Co", "Co", "Co", "Co", "Co", "Co", "Co", "Co", "Co", "Co", "Al", "Al", "Al", "Al", "Al", "Al", "Al", "Al", "Al", "Al", "As", "As", "As", "As", "As", "As", "Al", "Al", "Al", "Al", "Al", "As", "As", "As", "As", "As", "Ga", "Ga", "Ga", "Ga", "Ga", "As", "As", "As", "As", "As", "Al", "Al", "Al", "Al", "Al", "As", "As", "As", "As", "As", "Ga", "Ga", "Ga", "Ga", "Ga", "As", "As", "As", "As", "As", "Al", "Al", "Al", "Al", "Al", "As", "As", "As", "As", "As", "Ga", "Ga", "Ga", "Ga", "Ga", "As", "As", "As", "As", "As", "Al", "Al", "Al", "Al", "Al", "As", "As", "As", "As", "As", "Ga", "Ga", "Ga", "Ga", "Ga", "As", "As", "As", "As", "As", "As", "Al", "Al", "Al", "Al", "Al", "Al", "Al", "Al", "Al", "Al", "Co", "Co", "Co", "Co", "Co", "Co", "Co", "Co", "Co", "Co", "Al", "Al", "Al", "Al", "Al", "Al", "Al", "Al", "Al", "Al", "Co", "Co", "Co", "Co", "Co", "Co", "Co", "Co", "Co", "Co", "Al", "Al", "Al", "Al", "Al", "Al", "Al", "Al", "Al", "Al", "Co", "Co", "Co", "Co", "Co", "Co", "Co", "Co", "Co", "Co"], "cartesian_positions_angstrom": [[1.499, 6.22, -16.542], [-3.723, 9.83, -16.535], [-0.905, 9.436, -16.531], [-1.322, 6.611, -16.519], [-4.131, 7.013, -16.507], [1.083, 3.402, -16.494], [1.911, 9.037, -16.495], [-7.321, 4.62, -16.485], [-4.526, 4.213, -16.466], [-1.724, 3.808, -16.457], [-2.516, 8.226, -15.161], [0.302, 7.823, -15.147], [-5.35, 8.638, -15.135], [-2.115, 11.002, -15.083], [3.132, 7.413, -15.086], [-0.123, 5.033, -15.044], [-5.725, 5.837, -15.029], [-0.506, 2.195, -14.982], [-3.329, 2.59, -14.984], [-2.936, 5.433, -14.982], [1.512, 6.246, -13.764], [-0.94, 9.364, -13.723], [-1.302, 6.693, -13.698], [-3.734, 9.806, -13.7], [1.126, 3.446, -13.664], [1.902, 8.956, -13.66], [-4.106, 7.107, -13.646], [-7.306, 4.573, -13.62], [-1.738, 3.824, -13.611], [-4.577, 4.205, -13.592], [-3.995, 8.6, -11.575], [-6.001, 4.081, -11.483], [-0.958, 7.969, -11.41], [1.577, 7.972, -11.323], [1.002, 3.922, -11.228], [-1.513, 3.915, -11.146], [-2.134, 9.954, -10.186], [2.093, 5.847, -10.071], [-6.123, 5.983, -9.939], [-1.814, 6.036, -9.89], [-2.03, 1.917, -9.789], [-3.986, 6.091, -8.65], [-0.125, 10.072, -8.574], [-4.002, 10.072, -8.531], [0.134, 6.028, -8.446], [-0.01, 1.903, -8.402], [-4.018, 4.06, -7.168], [-3.999, 8.048, -7.137], [-0.006, 8.072, -7.099], [0.007, 3.998, -7.067], [-4.017, 11.981, -6.998], [-5.985, 4.018, -5.662], [2.034, 4.005, -5.676], [1.982, 8.034, -5.642], [-2.027, 4.018, -5.69], [-2.015, 8.031, -5.677], [-2.007, 10.037, -4.256], [-6.022, 6.022, -4.256], [2.007, 6.022, -4.256], [-2.007, 2.007, -4.256], [-2.007, 6.022, -4.256], [0.0, 10.037, -2.844], [-4.015, 6.022, -2.844], [-4.015, 10.037, -2.844], [0.0, 2.007, -2.844], [0.0, 6.022, -2.844], [-4.015, 4.015, -1.422], [-4.015, 8.029, -1.422], [0.0, 0.0, -1.422], [0.0, 4.015, -1.422], [0.0, 8.029, -1.422], [-6.022, 4.015, 0.0], [2.007, 4.015, 0.0], [2.007, 8.029, 0.0], [-2.007, 4.015, 0.0], [-2.007, 8.029, 0.0], [-2.007, 10.037, 1.411], [-6.022, 6.022, 1.411], [2.007, 6.022, 1.411], [-2.007, 2.007, 1.411], [-2.007, 6.022, 1.411], [0.0, 10.037, 2.822], [-4.015, 6.022, 2.822], [-4.015, 10.037, 2.822], [0.0, 2.007, 2.822], [0.0, 6.022, 2.822], [-4.015, 4.015, 4.245], [-4.015, 8.029, 4.245], [0.0, 0.0, 4.245], [0.0, 4.015, 4.245], [0.0, 8.029, 4.245], [-6.029, 4.006, 5.665], [2.014, 4.043, 5.675], [2.002, 8.0, 5.681], [-2.002, 4.012, 5.66], [-2.004, 8.029, 5.666], [-5.978, 6.032, 7.045], [-2.059, 1.995, 7.057], [-1.919, 6.017, 7.075], [-2.076, 10.03, 7.093], [2.01, 6.019, 7.16], [0.0, 2.034, 8.388], [-3.932, 6.046, 8.419], [-0.073, 10.041, 8.46], [0.026, 5.998, 8.621], [-4.036, 10.018, 8.635], [0.021, 0.119, 9.889], [-3.952, 4.052, 9.827], [-0.038, 3.904, 9.997], [-0.067, 8.09, 9.963], [-3.98, 7.93, 10.021], [-5.942, 4.524, 11.23], [-2.078, 3.512, 11.271], [-5.994, 7.052, 11.345], [1.996, 8.435, 11.351], [-2.004, 8.009, 11.519], [2.0, 5.96, 11.725], [-2.162, 6.6, 13.636], [-2.527, 3.789, 13.652], [-1.798, 9.356, 13.654], [-5.45, 4.165, 13.67], [1.097, 8.953, 13.726], [-5.046, 7.016, 13.742], [-4.646, 9.802, 13.756], [0.279, 3.36, 13.814], [0.675, 6.151, 13.766], [-0.214, 0.547, 13.831], [-4.178, 2.56, 15.015], [-3.793, 5.379, 15.029], [-2.994, 10.974, 15.092], [-0.963, 4.983, 15.097], [-0.55, 7.78, 15.097], [-3.408, 8.179, 15.106], [-1.369, 2.171, 15.144], [-6.602, 5.757, 15.164], [1.832, 4.546, 15.236], [2.239, 7.392, 15.239], [-2.59, 3.776, 16.525], [-2.182, 6.579, 16.527], [-1.772, 9.38, 16.526], [-5.379, 4.153, 16.53], [1.021, 8.998, 16.566], [-4.978, 6.962, 16.574], [-4.58, 9.781, 16.586], [0.622, 6.175, 16.586], [0.222, 3.365, 16.599], [-0.167, 0.55, 16.6], [2.236, 7.378, 18.003], [1.836, 4.561, 18.012], [-6.586, 5.765, 17.99], [-2.968, 10.986, 17.969], [-0.581, 7.782, 17.968], [-0.988, 4.973, 17.976], [-1.384, 2.168, 17.98], [-3.378, 8.174, 17.977], [-3.783, 5.366, 17.964], [-4.186, 2.568, 17.955], [-0.169, 0.555, 19.389], [-4.585, 9.782, 19.392], [-4.986, 6.973, 19.399], [-5.386, 4.167, 19.386], [1.029, 8.986, 19.381], [0.626, 6.168, 19.392], [0.228, 3.363, 19.401], [-1.775, 9.384, 19.376], [-2.182, 6.572, 19.386], [-2.581, 3.77, 19.386], [2.234, 7.373, 20.777], [1.832, 4.556, 20.822], [-6.586, 5.777, 20.818], [-2.974, 10.993, 20.779], [-0.58, 7.776, 20.776], [-0.979, 4.967, 20.807], [-1.373, 2.166, 20.792], [-3.39, 8.17, 20.805], [-3.787, 5.372, 20.817], [-4.177, 2.57, 20.788]]}}, {"contact_face": "(100)", "contact_strains_percent": [0.5, 0.5], "area_angstrom2": 64.5, "formula": "Al56As36Co32Ga16", "electron_barrier_eV": 1.03, "hole_barrier_eV": 0.71, "interface_energy_J_per_m2": 1.17, "k_mesh": [4, 4, 1], "largest_force_eV_per_angstrom": 0.013, "relaxation_settled": true, "thickest_mixed_layer_angstrom": 0.0, "contact_atoms": 72, "contact_atoms_over_3.6_angstrom_from_the_semiconductors": 56, "structure_from_the_learned_potential": {"lattice_angstrom": [[8.029, 0.0, 0.0], [0.0, 8.029, 0.0], [-1.975, 2.019, 38.327]], "species": ["Al", "Al", "Al", "Al", "Al", "Al", "Al", "Al", "Co", "Co", "Co", "Co", "Co", "Co", "Co", "Co", "Al", "Al", "Al", "Al", "Al", "Al", "Al", "Al", "As", "As", "As", "As", "Al", "Al", "Al", "Al", "As", "As", "As", "As", "Ga", "Ga", "Ga", "Ga", "As", "As", "As", "As", "Al", "Al", "Al", "Al", "As", "As", "As", "As", "Ga", "Ga", "Ga", "Ga", "As", "As", "As", "As", "Al", "Al", "Al", "Al", "As", "As", "As", "As", "Ga", "Ga", "Ga", "Ga", "As", "As", "As", "As", "Al", "Al", "Al", "Al", "As", "As", "As", "As", "Ga", "Ga", "Ga", "Ga", "As", "As", "As", "As", "Al", "Al", "Al", "Al", "Al", "Al", "Al", "Al", "Co", "Co", "Co", "Co", "Co", "Co", "Co", "Co", "Al", "Al", "Al", "Al", "Al", "Al", "Al", "Al", "Co", "Co", "Co", "Co", "Co", "Co", "Co", "Co", "Al", "Al", "Al", "Al", "Al", "Al", "Al", "Al", "Co", "Co", "Co", "Co", "Co", "Co", "Co", "Co"], "cartesian_positions_angstrom": [[2.983, 3.016, -16.335], [0.986, 0.989, -16.334], [6.997, 7.03, -16.335], [0.986, 5.004, -16.334], [5.0, 0.989, -16.334], [5.0, 5.004, -16.334], [2.983, 7.03, -16.335], [6.997, 3.016, -16.335], [7.014, 5.035, -14.902], [7.014, 1.02, -14.902], [0.97, 2.984, -14.9], [3.0, 5.035, -14.902], [0.97, 6.999, -14.9], [3.0, 1.02, -14.902], [4.985, 2.984, -14.9], [4.985, 6.999, -14.9], [6.998, 3.055, -13.474], [2.983, 3.055, -13.474], [6.998, 7.07, -13.474], [2.983, 7.07, -13.474], [0.982, 4.964, -13.47], [4.997, 0.949, -13.47], [4.997, 4.964, -13.47], [0.982, 0.949, -13.47], [6.019, 0.009, -11.345], [6.019, 4.024, -11.345], [2.004, 4.024, -11.345], [2.004, 0.009, -11.345], [6.023, 6.032, -9.936], [2.008, 6.032, -9.936], [2.008, 2.017, -9.936], [6.023, 2.017, -9.936], [0.0, 6.026, -8.514], [4.015, 6.026, -8.513], [8.03, 2.011, -8.514], [4.015, 2.012, -8.514], [4.017, 8.034, -7.093], [0.002, 8.033, -7.093], [4.017, 4.019, -7.093], [0.002, 4.019, -7.093], [6.024, 0.0, -5.666], [6.024, 4.015, -5.666], [2.009, 0.0, -5.667], [2.009, 4.015, -5.667], [6.022, 6.022, -4.256], [6.022, 2.007, -4.256], [2.007, 6.022, -4.256], [2.007, 2.007, -4.256], [0.0, 6.022, -2.844], [0.0, 2.007, -2.844], [4.015, 6.022, -2.844], [4.015, 2.007, -2.844], [0.0, 0.0, -1.422], [0.0, 4.015, -1.422], [4.015, 0.0, -1.422], [4.015, 4.015, -1.422], [6.022, 0.0, 0.0], [6.022, 4.015, 0.0], [2.007, 0.0, 0.0], [2.007, 4.015, 0.0], [6.022, 6.022, 1.411], [6.022, 2.007, 1.411], [2.007, 6.022, 1.411], [2.007, 2.007, 1.411], [0.0, 6.022, 2.822], [0.0, 2.007, 2.822], [4.015, 6.022, 2.822], [4.015, 2.007, 2.822], [0.0, 0.0, 4.245], [0.0, 4.015, 4.245], [4.015, 0.0, 4.245], [4.015, 4.015, 4.245], [6.022, -0.004, 5.673], [6.022, 4.011, 5.674], [2.008, -0.004, 5.674], [2.008, 4.011, 5.674], [2.007, 6.018, 7.082], [6.022, 6.018, 7.081], [2.007, 2.004, 7.082], [6.022, 2.004, 7.081], [4.014, 6.014, 8.495], [8.029, 6.014, 8.495], [8.029, 1.999, 8.495], [4.014, 1.999, 8.495], [8.023, 4.006, 9.928], [4.008, 4.006, 9.928], [4.008, 8.021, 9.928], [8.022, 8.02, 9.928], [6.018, 3.995, 11.353], [6.018, 8.01, 11.353], [2.004, 3.995, 11.354], [2.004, 8.01, 11.353], [1.064, 1.012, 13.464], [5.079, 5.027, 13.464], [5.079, 1.012, 13.464], [1.064, 5.027, 13.464], [2.972, 3.016, 13.473], [2.972, 7.031, 13.473], [6.987, 3.016, 13.473], [6.987, 7.031, 13.473], [7.057, 1.019, 14.898], [3.042, 5.033, 14.898], [3.042, 1.019, 14.898], [7.057, 5.033, 14.898], [5.008, 3.007, 14.902], [0.993, 7.022, 14.902], [5.008, 7.022, 14.902], [0.993, 3.007, 14.902], [1.023, 1.005, 16.333], [5.038, 1.005, 16.333], [5.038, 5.02, 16.333], [1.023, 5.02, 16.333], [3.012, 3.021, 16.334], [7.026, 7.036, 16.334], [3.012, 7.036, 16.334], [7.026, 3.021, 16.334], [5.027, 7.031, 17.758], [3.024, 5.025, 17.758], [5.027, 3.016, 17.758], [3.024, 1.01, 17.758], [1.012, 7.031, 17.758], [7.038, 5.025, 17.758], [1.012, 3.016, 17.758], [7.038, 1.01, 17.758], [7.035, 7.031, 19.163], [5.029, 5.025, 19.163], [7.035, 3.017, 19.163], [5.029, 1.011, 19.163], [3.02, 7.031, 19.163], [1.014, 5.025, 19.163], [3.02, 3.017, 19.163], [1.014, 1.011, 19.163], [5.03, 7.034, 20.567], [3.021, 5.022, 20.567], [5.03, 3.02, 20.567], [3.021, 1.008, 20.567], [1.015, 7.034, 20.567], [7.036, 5.022, 20.567], [1.015, 3.02, 20.567], [7.036, 1.008, 20.567]]}, "structure_relaxed_in_r2scan": {"lattice_angstrom": [[8.029, 0.0, 0.0], [0.0, 8.029, 0.0], [-1.979, 2.017, 38.336]], "species": ["Al", "Al", "Al", "Al", "Al", "Al", "Al", "Al", "Co", "Co", "Co", "Co", "Co", "Co", "Co", "Co", "Al", "Al", "Al", "Al", "Al", "Al", "Al", "Al", "As", "As", "As", "As", "Al", "Al", "Al", "Al", "As", "As", "As", "As", "Ga", "Ga", "Ga", "Ga", "As", "As", "As", "As", "Al", "Al", "Al", "Al", "As", "As", "As", "As", "Ga", "Ga", "Ga", "Ga", "As", "As", "As", "As", "Al", "Al", "Al", "Al", "As", "As", "As", "As", "Ga", "Ga", "Ga", "Ga", "As", "As", "As", "As", "Al", "Al", "Al", "Al", "As", "As", "As", "As", "Ga", "Ga", "Ga", "Ga", "As", "As", "As", "As", "Al", "Al", "Al", "Al", "Al", "Al", "Al", "Al", "Co", "Co", "Co", "Co", "Co", "Co", "Co", "Co", "Al", "Al", "Al", "Al", "Al", "Al", "Al", "Al", "Co", "Co", "Co", "Co", "Co", "Co", "Co", "Co", "Al", "Al", "Al", "Al", "Al", "Al", "Al", "Al", "Co", "Co", "Co", "Co", "Co", "Co", "Co", "Co"], "cartesian_positions_angstrom": [[2.988, 3.016, -16.33], [0.989, 0.99, -16.33], [7.002, 7.03, -16.33], [0.989, 5.005, -16.33], [5.004, 0.99, -16.33], [5.004, 5.005, -16.33], [2.988, 7.03, -16.33], [7.002, 3.016, -16.33], [7.015, 5.037, -14.896], [7.015, 1.022, -14.896], [0.976, 2.984, -14.894], [3.001, 5.037, -14.896], [0.976, 6.998, -14.894], [3.001, 1.022, -14.896], [4.991, 2.984, -14.894], [4.991, 6.998, -14.894], [7.009, 3.049, -13.479], [2.995, 3.049, -13.479], [7.009, 7.064, -13.479], [2.995, 7.064, -13.479], [0.981, 4.97, -13.476], [4.996, 0.956, -13.476], [4.996, 4.97, -13.476], [0.981, 0.956, -13.476], [6.017, 0.003, -11.372], [6.017, 4.018, -11.372], [2.002, 4.018, -11.372], [2.002, 0.003, -11.372], [6.02, 6.025, -9.945], [2.005, 6.025, -9.944], [2.005, 2.01, -9.944], [6.02, 2.01, -9.945], [-0.002, 6.023, -8.523], [4.013, 6.023, -8.523], [8.028, 2.008, -8.523], [4.013, 2.008, -8.523], [4.013, 8.03, -7.098], [-0.001, 8.03, -7.098], [4.013, 4.015, -7.098], [-0.001, 4.015, -7.098], [6.021, 0.0, -5.674], [6.021, 4.015, -5.674], [2.006, 0.0, -5.674], [2.006, 4.015, -5.674], [6.022, 6.022, -4.256], [6.022, 2.007, -4.256], [2.007, 6.022, -4.256], [2.007, 2.007, -4.256], [0.0, 6.022, -2.844], [0.0, 2.007, -2.844], [4.015, 6.022, -2.844], [4.015, 2.007, -2.844], [0.0, 0.0, -1.422], [0.0, 4.015, -1.422], [4.015, 0.0, -1.422], [4.015, 4.015, -1.422], [6.022, 0.0, 0.0], [6.022, 4.015, 0.0], [2.007, 0.0, 0.0], [2.007, 4.015, 0.0], [6.022, 6.022, 1.411], [6.022, 2.007, 1.411], [2.007, 6.022, 1.411], [2.007, 2.007, 1.411], [0.0, 6.022, 2.822], [0.0, 2.007, 2.822], [4.015, 6.022, 2.822], [4.015, 2.007, 2.822], [0.0, 0.0, 4.245], [0.0, 4.015, 4.245], [4.015, 0.0, 4.245], [4.015, 4.015, 4.245], [6.022, -0.002, 5.669], [6.022, 4.013, 5.669], [2.007, -0.002, 5.669], [2.007, 4.013, 5.669], [2.008, 6.02, 7.086], [6.023, 6.02, 7.086], [2.008, 2.005, 7.086], [6.023, 2.005, 7.086], [4.016, 6.019, 8.506], [8.03, 6.019, 8.506], [8.03, 2.005, 8.506], [4.016, 2.005, 8.506], [8.027, 4.012, 9.932], [4.012, 4.012, 9.932], [4.012, 8.027, 9.932], [8.027, 8.027, 9.932], [6.021, 4.006, 11.379], [6.021, 8.021, 11.379], [2.006, 4.006, 11.379], [2.006, 8.021, 11.379], [1.054, 1.016, 13.474], [5.069, 5.031, 13.474], [5.069, 1.016, 13.474], [1.054, 5.031, 13.474], [2.978, 3.009, 13.477], [2.978, 7.023, 13.477], [6.993, 3.009, 13.477], [6.993, 7.023, 13.477], [7.056, 1.016, 14.894], [3.042, 5.03, 14.894], [3.042, 1.016, 14.894], [7.056, 5.03, 14.894], [5.005, 3.008, 14.896], [0.99, 7.023, 14.896], [5.005, 7.023, 14.896], [0.99, 3.008, 14.896], [1.021, 1.005, 16.328], [5.036, 1.005, 16.328], [5.036, 5.019, 16.328], [1.021, 5.019, 16.328], [3.011, 3.019, 16.328], [7.026, 7.034, 16.328], [3.011, 7.034, 16.328], [7.026, 3.019, 16.328], [5.027, 7.03, 17.758], [3.02, 5.024, 17.758], [5.027, 3.015, 17.758], [3.02, 1.009, 17.758], [1.012, 7.03, 17.758], [7.035, 5.024, 17.758], [1.012, 3.015, 17.758], [7.035, 1.009, 17.758], [7.035, 7.031, 19.167], [5.027, 5.023, 19.167], [7.035, 3.016, 19.167], [5.027, 1.009, 19.167], [3.02, 7.031, 19.167], [1.012, 5.023, 19.167], [3.02, 3.016, 19.167], [1.012, 1.009, 19.167], [5.028, 7.032, 20.576], [3.019, 5.022, 20.576], [5.028, 3.017, 20.576], [3.019, 1.008, 20.576], [1.013, 7.032, 20.576], [7.034, 5.022, 20.576], [1.013, 3.017, 20.576], [7.034, 1.008, 20.576]]}}, {"contact_face": "(110)", "contact_strains_percent": [0.5, -5.2], "area_angstrom2": 64.5, "formula": "Al58As34Co42Ga16", "electron_barrier_eV": 0.99, "hole_barrier_eV": 0.75, "interface_energy_J_per_m2": 1.05, "rough_electron_barriers_at_the_semiconductors_upper_and_lower_faces_from_the_field_in_its_middle_eV": [0.69, 1.3], "k_mesh": [4, 4, 1], "largest_force_eV_per_angstrom": 0.107, "relaxation_settled": true, "thickest_mixed_layer_angstrom": 0.0, "contact_atoms": 84, "contact_atoms_over_3.6_angstrom_from_the_semiconductors": 62, "structure_from_the_learned_potential": {"lattice_angstrom": [[8.029, 0.0, 0.0], [0.0, 8.029, 0.0], [0.015, -3.356, 37.603]], "species": ["Al", "Al", "Al", "Al", "Al", "Al", "Co", "Co", "Co", "Co", "Co", "Co", "Co", "Co", "Co", "Co", "Al", "Al", "Al", "Al", "Al", "Al", "Co", "Co", "As", "As", "Al", "Al", "Al", "Al", "As", "As", "As", "As", "Ga", "Ga", "Ga", "Ga", "As", "As", "As", "As", "Al", "Al", "Al", "Al", "As", "As", "As", "As", "Ga", "Ga", "Ga", "Ga", "As", "As", "As", "As", "Al", "Al", "Al", "Al", "As", "As", "As", "As", "Ga", "Ga", "Ga", "Ga", "As", "As", "As", "As", "Al", "Al", "Al", "Al", "As", "As", "As", "As", "Ga", "Ga", "Ga", "Ga", "As", "As", "As", "As", "Co", "Co", "Al", "Al", "Al", "Al", "Al", "Al", "Co", "Co", "Co", "Co", "Co", "Co", "Co", "Co", "Co", "Co", "Al", "Al", "Al", "Al", "Al", "Al", "Al", "Al", "Al", "Al", "Al", "Al", "Co", "Co", "Co", "Co", "Co", "Co", "Al", "Al", "Al", "Al", "Al", "Al", "Co", "Co", "Co", "Co", "Co", "Co", "Al", "Al", "Al", "Al", "Al", "Al", "Co", "Co", "Co", "Co", "Co", "Co"], "cartesian_positions_angstrom": [[6.02, 4.016, -14.151], [2.005, 4.016, -14.151], [2.005, 1.326, -14.123], [6.02, 1.326, -14.123], [6.02, 6.706, -14.122], [2.005, 6.706, -14.122], [4.013, 2.671, -14.14], [4.013, 5.361, -14.14], [-0.002, 2.671, -14.139], [-0.002, 5.361, -14.138], [4.013, 8.03, -14.133], [-0.002, 8.03, -14.132], [2.004, 2.678, -12.131], [6.023, 2.677, -12.131], [2.005, 5.353, -12.129], [6.023, 5.353, -12.129], [4.013, 4.016, -12.104], [4.014, 1.33, -12.088], [4.013, 6.702, -12.086], [-0.001, 4.016, -12.095], [8.028, 1.33, -12.084], [8.028, 6.701, -12.083], [2.006, 8.03, -11.977], [6.021, 8.03, -11.977], [2.039, 4.016, -10.266], [5.986, 4.016, -10.266], [2.003, 1.446, -9.975], [6.018, 1.445, -9.975], [2.003, 6.59, -9.973], [6.018, 6.59, -9.973], [8.025, 1.867, -8.524], [8.027, 6.168, -8.522], [4.011, 1.861, -8.52], [4.012, 6.174, -8.517], [4.017, 4.018, -7.196], [0.003, 4.018, -7.194], [8.031, 8.034, -6.985], [4.016, 8.034, -6.978], [6.025, 0.0, -5.598], [6.024, 4.015, -5.727], [2.008, 0.0, -5.598], [2.01, 4.015, -5.727], [6.022, 6.022, -4.256], [6.022, 2.007, -4.256], [2.007, 6.022, -4.256], [2.007, 2.007, -4.256], [0.0, 6.022, -2.844], [0.0, 2.007, -2.844], [4.015, 6.022, -2.844], [4.015, 2.007, -2.844], [0.0, 0.0, -1.422], [0.0, 4.015, -1.422], [4.015, 0.0, -1.422], [4.015, 4.015, -1.422], [6.022, 0.0, 0.0], [6.022, 4.015, 0.0], [2.007, 0.0, 0.0], [2.007, 4.015, 0.0], [6.022, 6.022, 1.411], [6.022, 2.007, 1.411], [2.007, 6.022, 1.411], [2.007, 2.007, 1.411], [0.0, 6.022, 2.822], [0.0, 2.007, 2.822], [4.015, 6.022, 2.822], [4.015, 2.007, 2.822], [0.0, 0.0, 4.245], [0.0, 4.015, 4.245], [4.015, 0.0, 4.245], [4.015, 4.015, 4.245], [6.023, -0.038, 5.677], [6.022, 4.045, 5.677], [2.008, -0.038, 5.677], [2.008, 4.045, 5.677], [2.008, 2.003, 7.003], [6.022, 2.003, 7.003], [2.006, 6.018, 7.159], [6.021, 6.018, 7.159], [8.029, 2.0, 8.39], [4.014, 2.0, 8.39], [8.028, 6.015, 8.625], [4.013, 6.015, 8.625], [8.028, 0.103, 9.918], [4.013, 0.103, 9.918], [8.026, 3.896, 9.918], [4.012, 3.896, 9.918], [2.006, 0.295, 11.391], [6.021, 0.295, 11.391], [6.019, 3.701, 11.393], [2.005, 3.701, 11.393], [6.03, 2.0, 13.105], [2.015, 2.0, 13.105], [0.01, 6.014, 13.335], [4.025, 6.014, 13.335], [4.022, 0.647, 13.361], [0.007, 0.647, 13.361], [0.008, 3.352, 13.362], [4.023, 3.352, 13.362], [6.032, 7.349, 13.421], [2.017, 7.349, 13.421], [6.033, 4.677, 13.423], [2.018, 4.677, 13.423], [0.009, 1.999, 15.385], [4.024, 1.999, 15.385], [0.01, 7.354, 15.417], [4.024, 7.354, 15.417], [0.01, 4.674, 15.418], [4.024, 4.674, 15.417], [6.031, 0.671, 15.365], [2.016, 0.671, 15.365], [2.016, 3.327, 15.366], [6.031, 3.327, 15.366], [6.031, 6.014, 15.424], [2.017, 6.014, 15.424], [0.01, 6.014, 17.419], [4.024, 6.014, 17.419], [0.01, 0.663, 17.409], [4.024, 0.663, 17.409], [0.01, 3.335, 17.409], [4.024, 3.335, 17.409], [6.032, 7.358, 17.425], [2.017, 7.358, 17.425], [6.032, 1.999, 17.404], [2.017, 1.999, 17.404], [6.032, 4.669, 17.425], [2.017, 4.669, 17.425], [6.033, 6.012, 19.432], [2.018, 6.012, 19.432], [6.033, 0.663, 19.432], [2.018, 0.663, 19.432], [6.033, 3.335, 19.43], [2.018, 3.335, 19.43], [4.026, 7.353, 19.434], [0.011, 7.353, 19.434], [4.026, 1.999, 19.43], [0.011, 1.999, 19.431], [4.026, 4.673, 19.434], [0.011, 4.673, 19.434], [4.027, 6.012, 21.453], [0.012, 6.012, 21.454], [4.027, 0.661, 21.453], [0.012, 0.661, 21.454], [4.027, 3.337, 21.453], [0.012, 3.337, 21.454], [2.019, 7.349, 21.444], [6.034, 7.349, 21.444], [2.019, 2.002, 21.444], [6.034, 2.002, 21.444], [2.019, 4.674, 21.45], [6.034, 4.674, 21.45]]}, "structure_relaxed_in_r2scan": {"lattice_angstrom": [[8.029, 0.0, 0.0], [0.0, 8.029, 0.0], [0.008, -3.35, 37.681]], "species": ["Al", "Al", "Al", "Al", "Al", "Al", "Co", "Co", "Co", "Co", "Co", "Co", "Co", "Co", "Co", "Co", "Al", "Al", "Al", "Al", "Al", "Al", "Co", "Co", "As", "As", "Al", "Al", "Al", "Al", "As", "As", "As", "As", "Ga", "Ga", "Ga", "Ga", "As", "As", "As", "As", "Al", "Al", "Al", "Al", "As", "As", "As", "As", "Ga", "Ga", "Ga", "Ga", "As", "As", "As", "As", "Al", "Al", "Al", "Al", "As", "As", "As", "As", "Ga", "Ga", "Ga", "Ga", "As", "As", "As", "As", "Al", "Al", "Al", "Al", "As", "As", "As", "As", "Ga", "Ga", "Ga", "Ga", "As", "As", "As", "As", "Co", "Co", "Al", "Al", "Al", "Al", "Al", "Al", "Co", "Co", "Co", "Co", "Co", "Co", "Co", "Co", "Co", "Co", "Al", "Al", "Al", "Al", "Al", "Al", "Al", "Al", "Al", "Al", "Al", "Al", "Co", "Co", "Co", "Co", "Co", "Co", "Al", "Al", "Al", "Al", "Al", "Al", "Co", "Co", "Co", "Co", "Co", "Co", "Al", "Al", "Al", "Al", "Al", "Al", "Co", "Co", "Co", "Co", "Co", "Co"], "cartesian_positions_angstrom": [[6.026, 4.013, -14.196], [2.001, 4.013, -14.196], [2.003, 1.327, -14.154], [6.024, 1.327, -14.154], [6.024, 6.702, -14.154], [2.003, 6.702, -14.154], [4.014, 2.662, -14.21], [4.014, 5.366, -14.209], [-0.001, 2.67, -14.174], [-0.001, 5.358, -14.173], [4.014, 8.027, -14.177], [-0.001, 8.028, -14.164], [1.989, 2.682, -12.17], [6.038, 2.682, -12.17], [1.989, 5.346, -12.17], [6.038, 5.347, -12.17], [4.014, 4.013, -12.263], [4.014, 1.333, -12.144], [4.014, 6.695, -12.142], [-0.001, 4.013, -12.09], [8.028, 1.337, -12.11], [8.028, 6.691, -12.107], [2.006, 8.028, -12.02], [6.022, 8.028, -12.02], [2.44, 4.014, -10.314], [5.589, 4.013, -10.314], [1.998, 1.455, -10.021], [6.03, 1.455, -10.021], [1.999, 6.573, -10.018], [6.028, 6.573, -10.018], [8.028, 1.888, -8.55], [8.028, 6.141, -8.55], [4.014, 1.834, -8.502], [4.014, 6.201, -8.5], [4.014, 4.018, -7.21], [-0.001, 4.015, -7.209], [8.029, 8.029, -7.024], [4.014, 8.031, -6.941], [6.042, 0.0, -5.603], [6.021, 4.015, -5.734], [1.986, 0.0, -5.603], [2.007, 4.015, -5.734], [6.022, 6.022, -4.256], [6.022, 2.007, -4.256], [2.007, 6.022, -4.256], [2.007, 2.007, -4.256], [0.0, 6.022, -2.844], [0.0, 2.007, -2.844], [4.015, 6.022, -2.844], [4.015, 2.007, -2.844], [0.0, 0.0, -1.422], [0.0, 4.015, -1.422], [4.015, 0.0, -1.422], [4.015, 4.015, -1.422], [6.022, 0.0, 0.0], [6.022, 4.015, 0.0], [2.007, 0.0, 0.0], [2.007, 4.015, 0.0], [6.022, 6.022, 1.411], [6.022, 2.007, 1.411], [2.007, 6.022, 1.411], [2.007, 2.007, 1.411], [0.0, 6.022, 2.822], [0.0, 2.007, 2.822], [4.015, 6.022, 2.822], [4.015, 2.007, 2.822], [0.0, 0.0, 4.245], [0.0, 4.015, 4.245], [4.015, 0.0, 4.245], [4.015, 4.015, 4.245], [6.022, -0.037, 5.671], [6.022, 4.047, 5.672], [2.008, -0.038, 5.671], [2.008, 4.047, 5.672], [2.009, 2.004, 7.006], [6.024, 2.004, 7.006], [2.009, 6.019, 7.158], [6.024, 6.019, 7.158], [8.032, 2.002, 8.393], [4.017, 2.002, 8.393], [8.032, 6.017, 8.622], [4.017, 6.017, 8.622], [8.033, 0.106, 9.927], [4.018, 0.106, 9.927], [8.033, 3.899, 9.927], [4.018, 3.899, 9.927], [2.011, 0.311, 11.404], [6.026, 0.311, 11.404], [6.026, 3.691, 11.403], [2.011, 3.691, 11.403], [6.027, 2.001, 13.13], [2.012, 2.001, 13.13], [0.005, 6.016, 13.341], [4.02, 6.016, 13.34], [4.02, 0.646, 13.386], [0.005, 0.646, 13.387], [0.005, 3.357, 13.387], [4.02, 3.357, 13.386], [6.028, 7.362, 13.437], [2.013, 7.362, 13.437], [6.027, 4.67, 13.436], [2.013, 4.67, 13.436], [0.006, 2.001, 15.393], [4.02, 2.001, 15.391], [0.006, 7.356, 15.429], [4.02, 7.356, 15.427], [0.006, 4.676, 15.428], [4.02, 4.676, 15.426], [6.028, 0.67, 15.389], [2.013, 0.67, 15.389], [2.013, 3.333, 15.388], [6.028, 3.333, 15.388], [6.028, 6.015, 15.429], [2.013, 6.015, 15.429], [0.006, 6.015, 17.439], [4.021, 6.015, 17.436], [0.006, 0.664, 17.431], [4.021, 0.664, 17.428], [0.006, 3.339, 17.43], [4.021, 3.339, 17.427], [6.028, 7.358, 17.441], [2.014, 7.358, 17.441], [6.028, 2.001, 17.418], [2.014, 2.001, 17.418], [6.029, 4.674, 17.442], [2.013, 4.674, 17.442], [6.03, 6.015, 19.459], [2.013, 6.015, 19.459], [6.03, 0.666, 19.456], [2.012, 0.666, 19.456], [6.03, 3.338, 19.456], [2.013, 3.338, 19.456], [4.021, 7.355, 19.453], [0.007, 7.354, 19.459], [4.021, 2.002, 19.45], [0.007, 2.003, 19.456], [4.021, 4.677, 19.456], [0.007, 4.676, 19.464], [4.022, 6.013, 21.477], [0.007, 6.015, 21.492], [4.022, 0.664, 21.472], [0.007, 0.664, 21.486], [4.022, 3.343, 21.476], [0.007, 3.341, 21.491], [2.013, 7.35, 21.474], [6.03, 7.35, 21.474], [2.013, 2.007, 21.476], [6.03, 2.007, 21.476], [2.014, 4.677, 21.485], [6.029, 4.677, 21.485]]}}], "notes_on_the_results": {"notes": ["the chemical potentials given are in the middle of the range that the two crystals allow; the search could add or remove atoms at those, as if from a reservoir, and the interface energy includes what that gained; had the two crystals been their only source, with pure elements left over, the same cells would give about 1.6 J/m², or less if those elements reacted in turn"]}, "run_times": ["structure search with the learned potential PET-MAD, 5 runs (140 to 177 atoms): 653 to 905 s each on 16 vCPUs (AMD EPYC).", "r²SCAN relaxation in our DFT code, 3 runs (140 to 177 atoms): 96 to 457 s each on 16 vCPUs (AMD EPYC, Intel Xeon).", "r²SCAN single point in our DFT code (177 atoms): 834 s on 60 vCPUs (AMD EPYC).", "r²SCAN single point in our DFT code, 2 runs (140 to 150 atoms): 139 to 271 s each on 16 vCPUs (AMD EPYC)."]}